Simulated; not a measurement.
{"formula": "Cs3Mn4P12O36", "space_group": "Cm", "property": "relaxed structure and formation energy", "method": {"name": "r²SCAN+U (U = 1.7 eV on Mn)", "program": "dft", "known_error": "On oxides and halides with a U in our tests, it missed measured formation enthalpies by 0.03 eV per atom and volumes by 1% on average. Its competing phases and elements may have used any of our builds. Put on one zero, their energies agreed within 0.13 meV per atom in nine of ten, but about one magnetic run in fifty ended in another state."}, "notes": ["The hull is built from a list of measured and predicted phases of these elements, in the same method. Most of those were relaxed by a learned potential and then loosely by DFT, which in a few left the potential's cell as it was.", "The energies of the metals with a U, and of O₂, F₂ and Cl₂, each have a shift that is fitted to measured formation enthalpies.", "A label such as Cs1 counts that element's sites, in the structure's order.", "The formation energy is relative to bcc Cs, Mn's fitted energy, black P (measured enthalpies usually start from red P or else from white P, which lies higher) and O₂'s fitted energy.", "In our tests on oxides of divalent Mn or Ni, the gap in r²SCAN with a U was mostly too narrow, by up to 1.8 eV.", "r²SCAN+U can choose the wrong magnetic order, or give one to a crystal that really has none.", "With a U, an order of the d orbitals can distort a crystal far more than it really does."], "caution": "Some of these results are doubtful; see the notes after them.", "structure": {"cell": {"a": 16.317, "b": 10.042, "c": 12.505, "beta": 127.51}, "sites": [["Cs", "2a", 0, 0, 0], ["Cs", "4b", 0.004, 0.2151, 0.4985], ["Mn", "2a", 0.212, 0, 0.9118], ["Mn", "2a", 0.2487, 0, 0.4261], ["Mn", "2a", 0.7496, 0, 0.5739], ["Mn", "2a", 0.7986, 0, 0.0918], ["P", "2a", 0.245, 0, 0.6843], ["P", "2a", 0.3335, 0, 0.2203], ["P", "2a", 0.668, 0, 0.7673], ["P", "2a", 0.7715, 0, 0.3344], ["P", "4b", 0.1036, 0.2923, 0.8709], ["P", "4b", 0.13, 0.2937, 0.3002], ["P", "4b", 0.3769, 0.2098, 0.7021], ["P", "4b", 0.4064, 0.2019, 0.1261], ["O", "2a", 0.1784, 0, 0.5343], ["O", "2a", 0.1841, 0, 0.7394], ["O", "2a", 0.2313, 0, 0.0794], ["O", "2a", 0.3303, 0, 0.3358], ["O", "2a", 0.6521, 0, 0.6369], ["O", "2a", 0.7732, 0, 0.8977], ["O", "2a", 0.8288, 0, 0.483], ["O", "2a", 0.8362, 0, 0.2872], ["O", "4b", 0.0167, 0.3417, 0.1698], ["O", "4b", 0.1019, 0.1476, 0.8398], ["O", "4b", 0.103, 0.3745, 0.7596], ["O", "4b", 0.1437, 0.1496, 0.2873], ["O", "4b", 0.1473, 0.3442, 0.4246], ["O", "4b", 0.1825, 0.3443, 0.008], ["O", "4b", 0.1964, 0.3746, 0.2668], ["O", "4b", 0.318, 0.1252, 0.7465], ["O", "4b", 0.3265, 0.1442, 0.9903], ["O", "4b", 0.3544, 0.1543, 0.5761], ["O", "4b", 0.3583, 0.3521, 0.7125], ["O", "4b", 0.4, 0.1247, 0.2353], ["O", "4b", 0.41, 0.3461, 0.1535], ["O", "4b", 0.4926, 0.1712, 0.8299]], "relaxed_in": "r²SCAN+U (U = 1.7 eV on Mn)", "before_relaxation": {"source": "a measured one from the Crystallography Open Database", "space_group": "C2/m", "cell": {"a": 16.166, "b": 9.953, "c": 12.435, "beta": 127.23}, "sites": [["Cs", "2a", 0, 0, 0], ["Cs", "4h", 0, 0.2171, 0.5], ["Mn", "4i", 0.2078, 0, 0.9117], ["Mn", "4i", 0.2525, 0, 0.428], ["P", "4i", 0.2371, 0, 0.6757], ["P", "4i", 0.3359, 0, 0.2277], ["P", "8j", 0.0968, 0.296, 0.8732], ["P", "8j", 0.1276, 0.2918, 0.2984], ["O", "4i", 0.173, 0, 0.727], ["O", "4i", 0.175, 0, 0.528], ["O", "4i", 0.232, 0, 0.093], ["O", "4i", 0.345, 0, 0.353], ["O", "8j", 0.0141, 0.331, 0.1682], ["O", "8j", 0.097, 0.152, 0.845], ["O", "8j", 0.0998, 0.374, 0.763], ["O", "8j", 0.1443, 0.3433, 0.4221], ["O", "8j", 0.1456, 0.148, 0.2875], ["O", "8j", 0.1758, 0.351, 0.0074], ["O", "8j", 0.191, 0.378, 0.262]]}}, "values": {"formation_energy_eV_per_atom": -2.454, "energy_above_hull_meV_per_atom": 0, "band_gap_eV": 0.26, "gap_is_direct": false, "least_direct_gap_eV": 0.27, "density_g_per_cm3": 3.2, "volume_Å3_per_atom": 14.78, "magnetic_order": "ferrimagnetic", "kind_of_order_is_decided_in_this_method": false, "net_moment_μB_per_formula_unit": 9.0, "dimensions_of_bonding": 3, "is_polar": true, "nearest_neighbours_Å": {"P–O": 1.48, "Mn–O": 1.91, "Cs–O": 3.07}, "neighbours": {"Cs1": "14 O at 3.09 to 3.96 Å [1 more O at 4.37 Å]", "Cs2": "12 O at 3.07 to 3.65 Å [2 more O at 4.09 to 4.16 Å]", "Mn1": "6 O at 1.91 to 2.08 Å [MnO₆ octahedron]", "Mn2 and Mn3": "6 O at 2.14 to 2.24 Å [MnO₆ octahedron, angles 85 to 98°]", "Mn4": "6 O at 2.13 to 2.20 Å [MnO₆ octahedron, angles 87 to 96°]", "P1, P2, P3, P4, P5, P6, P7 and P8": "4 O at 1.48 to 1.63 Å", "O1, O4, O5, O7, O10 and O21": "1 P at 1.48 to 1.50 Å, 1 Mn at 2.06 to 2.24 Å (P–O–Mn 121 to 153°) and 2 Cs at 3.38 to 3.65 Å", "O2 and O8": "1 P at 1.49 to 1.52 Å, 1 Mn at 1.91 to 2.13 Å (P–O–Mn 133 to 138°) and 2 Cs at 3.21 to 3.40 Å", "O3, O12 and O19": "1 P at 1.48 to 1.52 Å, 1 Mn at 1.92 to 2.15 Å (P–O–Mn 127 to 135°) and 1 Cs at 3.22 to 3.27 Å", "O6, O13 and O18": "1 P at 1.48 to 1.49 Å, 1 Mn at 2.20 to 2.23 Å (P–O–Mn 122 to 136°) and 1 Cs at 3.09 to 3.39 Å", "O9, O15 and O16": "2 P at 1.57 to 1.62 Å (128 to 133° apart)", "O11 and O20": "2 P at 1.59 to 1.63 Å (132 to 134° apart) and 1 Cs at 3.07 to 3.08 Å", "O14 and O17": "1 P at 1.48 to 1.49 Å and 1 Mn at 2.08 to 2.17 Å (P–O–Mn 135 to 136°)", "O22": "2 P at 1.60 and 1.61 Å (133° apart) and 1 Cs at 3.89 Å"}, "shortest_distances_of_other_pairs_Å": {"Cs–P": 3.71}, "lowest_mixture_of_other_formulas": [{"formula": "CsMnP3O9", "space_group": "R3", "share_of_atoms": 0.509, "formation_energy_eV_per_atom": -2.477, "structure_is_by_analogy": true}, {"formula": "CsMnP4O12", "space_group": "P2_1", "share_of_atoms": 0.327, "formation_energy_eV_per_atom": -2.41, "structure_is_from": "OQMD"}, {"formula": "MnP2O6", "space_group": "C2/c", "share_of_atoms": 0.164, "formation_energy_eV_per_atom": -2.427}], "energy_above_that_mixture_meV_per_atom": -8}, "measured": ["Measured at an unlisted temperature, in space group C2/m: a = 16.166 Å, b = 9.953 Å, c = 12.435 Å and β = 127.23° (Kristallografiya 41, 248, 1996; COD 1535756). The relaxed volume is 2.0% larger. The relaxed crystal is less symmetric than the measured one: its cell's shape differs by strains of up to 0.5%, and its atoms are displaced by up to 0.24 Å.", "Measured on Cs3Mn4P12O36 (C2/m): volume 14.48 Å³/atom (diffraction)."], "notes_on_the_results": {"notes": ["DFT reaches this structure both by itself and after a learned potential has taken the relaxation's first steps. No distortion of lower symmetry was looked for, except any that an order of spins or orbitals brings, so the crystal may be unstable against one.", "The crystal's relaxation began in space group C2/m with 55 atoms in the primitive cell, and didn't keep that symmetry.", "Through its 6 O, each Mn shares corners with 6 P. Through its 4 O, each P shares corners with 2 Mn and 2 P (P–O–P 128 to 134°). That count leaves out Cs.", "Another structure of this formula, a measured one (COD 1535756) in space group C2/m, is level with the crystal, and has nearly the same volume.", "The magnetic order is undecided, since the runs disagree on how the lowest states rank.", "Against the structure on which the magnetic orders were first compared, the lowest one's relaxation shifts atoms by up to 0.18 Å.", "Occupations of the d shells' natural orbitals, out of 1 for each spin, with U = 1.7 eV on Mn: Mn1, majority 1.00, 0.99 × 3, 0.42 and minority 0.20, 0.14, 0.07, 0.06, 0.05; Mn4, majority 1.00 × 3, 0.99 × 2 and minority 0.08 × 2, 0.02 × 3; Mn2, majority 1.00 × 3, 0.99, 0.97 and minority 0.08, 0.07, 0.02 × 3; Mn3, majority 1.00 × 3, 0.99 × 2 and minority 0.07 × 2, 0.02 × 3.", "The electrons with a U may settle in several states, and this is the lowest that a search found in this cell. The orbitals with a U have less symmetry than the starting structure, and the atoms were free to follow.", "The band gap is indirect, from the zone-boundary point k = (0.5, 0.5, 0) to the zone-boundary point k = (1, 0, −0.5). Both edges of the gap belong to the majority spin. The least direct gap within one spin lies at the zone-boundary point k = (1, 0, 0). Here k is in the reciprocal axes of the conventional cell."]}, "run_times": {"relaxation_and_ground_state": ["The learned potential PET-OMat, first guess at the structure, which DFT may not use (55 atoms): 20 s on 4 vCPUs (AMD EPYC).", "r²SCAN+U single point, 40 runs (spin-polarised): from 15 s (55 atoms, 9 k-points, light settings) to 2.4 min (55 atoms, 108 k-points) on 16 vCPUs, summing to 32 min.", "r²SCAN+U search for the lowest filling of the orbitals, 4 runs (55 atoms, 4 k-points, spin-polarised, light settings): 85 s to 6.1 min each on 4 vCPUs (AMD EPYC), summing to 18 min.", "r²SCAN+U relaxation, 6 runs (spin-polarised): from 59 s (55 atoms, 24 k-points, 8 steps) to 7.4 min (55 atoms, 48 k-points, 23 steps) on 16 vCPUs (AMD EPYC), summing to 17 min.", "r²SCAN+U single point with band energies, 2 runs (55 atoms, 48 k-points, spin-polarised): 1.9 min (bands at 28 k-points) and 2.9 min (bands at 76 k-points) on 16 vCPUs (AMD EPYC).", "Together these used 16 vCPU-hours."]}}